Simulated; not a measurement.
{"formula": "Ba4HfO6", "space_group": "R-3c", "property": "surface energy and band edges", "of": {"face": "(0 1 -1 2)", "terminations": ["O, with Ba at 0.40 Å and HfO at 1.08 Å beneath it as cut", "O, with 2 Ba at 0.82 Å, O at 1.63 Å, O at 2.31 Å, Ba at 2.71 Å and O at 3.36 Å beneath it as cut"]}, "method": {"name": "r²SCAN on a slab, with HSE06 for the band edges that are marked so", "program": "dft", "known_error": "In our tests on ten faces, ionisation energies were on average 0.4 eV off in HSE06 and 0.8 in r²SCAN, and up to 1.1 and 1.7 too low (MgO), and seven faces' affinities 0.3 and 0.4 eV off on average, and up to 0.9 and 1.2; the surface energy is untested."}, "notes": ["The band edges are the crystal's own, and leave out the face's states in the gap, which either side may hold.", "The cut breaks 20.9 Ba–O (2.63 to 2.86 Å) and 2.6 Hf–O (2.12 Å) bonds per nm², for the two new faces together.", "The slab's two sides differ, so its energy and stress are their means, and any pair of numbers is in the order of the terminations.", "The slab is bare and stoichiometric. A learned potential (PET-OMat) chose its cut and starting positions, from which r²SCAN relaxed it, with its middle held. A reconstruction may have been missed.", "The values leave out spin–orbit coupling.", "The remaining notes are on the crystal's structure and ground state.", "The gap in r²SCAN is typically 20 to 30% too narrow, by our tests."], "caution": "Some of these results are doubtful; see the notes after them.", "structure": {"cell": {"a": 10.391, "c": 12.909}, "sites": [["Ba", "6a", 0, 0, 0.25], ["Ba", "18e", 0.3612, 0, 0.25], ["Hf", "6b", 0, 0, 0], ["O", "36f", 0.0229, 0.1762, 0.4043]], "relaxed_in": "r²SCAN", "starting_structure": "a calculated one from the Alexandria database", "slab": {"atoms": 66, "thickness_A": 15.7, "surface_cell": {"a": 7.38, "b": 10.39, "gamma": 90.0}}}, "values": {"mean_surface_energy_J_per_m2": 0.93, "ionisation_energy_eV": [4.57, 2.85], "electron_affinity_eV": [1.05, -0.67], "ionisation_energy_hse06_eV": [5.2, 3.44], "electron_affinity_hse06_eV": [0.68, -1.07], "empty_surface_states_below_conduction_bottom_eV": 1.51, "mean_tensile_surface_stress_averaged_over_directions_N_per_m": -0.2, "outer_atoms_move_out_from_slab_middle_A": [{"O": -0.06}, {"O": -0.6}]}, "ground_state": {"method": "r²SCAN", "program": "dft", "energy_above_hull_meV_per_atom": 58, "magnetic_order": "none"}, "notes_on_the_results": {"notes": ["Relaxing moves O atoms by up to 1.1 Å, so the values are of a face that has rearranged, and may no longer end as it was cut.", "The lowest of the face's empty states lies only 0.84 eV under the lower of the two vacuum levels. If it's on that side, it may reach well outside the face.", "Another cut of this face gives 0.82 J/m², as the mean of its two sides.", "Another cut of this face gives 0.86 J/m²."]}, "run_times": {"this_property": ["The learned potential PET-OMat, first guess at the structure, which DFT may not use (22 atoms): 10 s on 4 vCPUs (AMD EPYC).", "The learned potential PET-OMat, screening and relaxations of candidate slabs, 3 runs (at most 128 atoms): from 4.7 min (1 face) to 10 min (12 faces) on 16 vCPUs (AMD EPYC), summing to 20 min.", "r²SCAN relaxation in a fixed cell, 11 runs (cell with vacuum): from 20 s (44 atoms, 6 k-points, 5 steps) to 92 s (66 atoms, 9 k-points, 9 steps) on 16 vCPUs (AMD EPYC), summing to 9.0 min.", "r²SCAN single point, 17 runs: from 12 s (44 atoms, 4 k-points, cell with vacuum) to 43 s (88 atoms, 4 k-points, cell with vacuum) on 16 vCPUs (AMD EPYC), summing to 7.5 min.", "r²SCAN single point, 6 runs: from 19 s (22 atoms, 36 k-points) to 55 s (44 atoms, 4 k-points, cell with vacuum) on 4 vCPUs (AMD EPYC), summing to 3.6 min.", "r²SCAN single point with band energies, 5 runs (66 atoms, cell with vacuum): from 56 s (6 k-points, bands at 17 k-points) to 1.8 min (9 k-points, bands at 20 k-points) on 16 vCPUs (AMD EPYC), summing to 6.7 min.", "r²SCAN single point with band energies (22 atoms, 3×3×3 k-mesh, bands at 1 k-point): 12 s on 4 vCPUs (AMD EPYC).", "HSE06 single point with band energies (22 atoms, 3×3×3 k-mesh, bands at 1 k-point): 24 s on 16 vCPUs (AMD EPYC).", "HSE06 single point, 5 runs (44 atoms, 4 k-points, cell with vacuum): 71 to 92 s each on 16 vCPUs (AMD EPYC), summing to 6.6 min.", "Together these used 14 vCPU-hours.", "These runs were for 6 cuts of its faces together."]}}